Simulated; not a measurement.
{"formula": "AgIn5Se4S4", "space_group": "P-42m", "property": "spin–orbit splittings at the band edges", "method": {"name": "r²SCAN with spin–orbit coupling", "program": "dft", "known_error": "In our tests on 11 semiconductors with no atom heavier than tellurium, r²SCAN's split-off energies were typically 5% under the measured ones (in Carrier and Wei, arXiv:cond-mat/0403409), while its gaps are usually too narrow, and its spin splittings have had only one test against measurement (Sakano et al., arXiv:1205.3005)."}, "notes": ["The bands, and so the gap, were made self-consistent with spin–orbit coupling, with no atom moved.", "The remaining notes are on the crystal's structure and ground state.", "r²SCAN+rVV10 puts Cu's and Ag's filled d levels too high, so such a compound's gap is typically 0.6 to 1.1 eV too narrow, and can close."], "values": {"r²SCAN_gap_without_the_coupling_eV": 0.67, "r²SCAN_gap_with_the_coupling_eV": 0.67, "valence_top_at": "A", "conduction_bottom_at": "Γ", "valence_spin_splitting_meV": 0, "valence_spin_splitting_coefficient_α_eV_Å": "under 0.05", "conduction_spin_splitting_meV": 0, "conduction_spin_splitting_coefficient_α_eV_Å": "under 0.05"}, "structure": {"cell": {"a": 5.71, "c": 11.484}, "sites": [["Ag", "1a", 0, 0, 0], ["In", "1b", 0.5, 0.5, 0.5], ["In", "4m", 0, 0.5, 0.2566], ["Se", "4n", 0.2755, 0.2755, 0.1227], ["S", "4n", 0.2338, 0.2338, 0.6081]], "relaxed_in": "r²SCAN+rVV10", "starting_structure": "a calculated one, made by putting other elements into a structure from the Materials Project or the Crystallography Open Database and relaxing it with the learned potential PET-OMat"}, "ground_state": {"method": "r²SCAN+rVV10", "program": "dft", "energy_above_hull_meV_per_atom": 37, "magnetic_order": "none"}, "notes_on_the_results": {"notes": ["Without the coupling, neither edge is a threefold level that lies clear of the other bands, so no split-off energy is given.", "Spins at the valence edge: the band's two branches lie within 1 meV of each other. Near A they have no splitting that is linear in k, or one with a coefficient under 0.05 eV Å.", "Spins at the conduction edge: the band's two branches lie within 1 meV of each other. Near Γ they have no splitting that is linear in k, or one with a coefficient under 0.05 eV Å. The fit gives about 0.030, which is too small to be resolved here."]}, "run_times": {"this_property": ["r²SCAN single point, 2 runs (14 atoms): 11 s (32 k-points) and 23 s (100 k-points) on 4 vCPUs (AMD EPYC).", "r²SCAN single point with band energies (14 atoms, 64 k-points, bands at 59 k-points): 17 s on 16 vCPUs (AMD EPYC).", "r²SCAN single point with band energies (14 atoms, 64 k-points, bands at 14 k-points): 20 s on 4 vCPUs (AMD EPYC).", "r²SCAN+SOC single point with band energies (14 atoms, 75 k-points, with a search for the band edges over many further k-points): 89 s on 16 vCPUs (AMD EPYC).", "Together these used 32 vCPU-minutes."]}}